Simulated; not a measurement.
{"formula": "YMgAlSe4", "space_group": "Imma", "property": "point defect", "of": {"defect": "interstitial H"}, "method": {"name": "r²SCAN+rVV10 supercell at one k-point, searched from several starting structures in PBEsol, corrected for its size, and set against HSE06's band edges", "program": "VASP 6.6.1, with our DFT code for the band edges and the permittivity, and pydefect 0.10.1 for the correction", "known_error": "Hydrogen's levels were 0.07 eV from measured ones on average in eight semiconductors; formation energies were 0.5 eV off for Schottky and Frenkel pairs, nearly all in halides, and a like calculation of neutral oxygen vacancies was 0.8 eV off."}, "notes": ["Charges from +1 to −1 were calculated, in a supercell of 56 atoms whose images lie 11.1 Å apart. There, at one mean-value k-point, away from Γ, VASP relaxed twelve defect structures with PBEsol, and then, with r²SCAN+rVV10, the best at each charge that the defect held. A relaxation stops, often at its first step in the second functional, once it is predicted to gain under 4 meV more in the first or 8 meV in the second, and that gain is counted. One that runs out of steps may have up to 50 meV left. The size correction (after Kumagai and Oba) uses a static permittivity of 11.8 to 13.5 by axis.", "H₂ is taken as no richer than at 1000 K and 1 bar, and all else is at 0 K.", "Only its likeliest places were calculated, so a lower one may have been missed. Only the nearest neighbours are listed, so longer bonds may be left out."], "caution": "The crystal's structure or ground state is in some doubt; see the notes after the results.", "structure": {"cell": {"a": 7.867, "b": 7.874, "c": 11.121}, "sites": [["Y", "4c", 0.25, 0.25, 0.25], ["Mg", "4a", 0, 0, 0], ["Al", "4e", 0, 0.25, 0.619], ["Se", "8h", 0, 0.0065, 0.7524], ["Se", "8i", 0.2408, 0.25, 0.9963]], "relaxed_in": "r²SCAN+rVV10", "starting_structure": "a calculated one from the Alexandria database"}, "values": {"host_band_gap_eV": 1.4, "stable_charges": [1, -1], "transition_levels": [{"charges": "+1/-1", "above_valence_band_eV": 1.26, "below_conduction_band_eV": 0.14}], "formation_energy_with_fermi_level_at_valence_band_top_eV": {"+1": 0.22, "-1": 2.74}, "formation_energy_with_fermi_level_in_mid_gap_eV": 0.92, "growth_for_these_energies": {"favours_the_defect": "most", "chemical_potentials_from_elements_at_0_K_eV": {"H": -0.71}, "in_equilibrium_with": ["H₂ gas at 1000 K and 1 bar"]}}, "ground_state": {"method": "r²SCAN+rVV10", "program": "our DFT code", "energy_above_hull_meV_per_atom": 58, "magnetic_order": "none"}, "notes_on_the_results": {"notes": ["Aligned by the mean electrostatic potential, HSE06's valence-band top lies 0.32 eV below r²SCAN+rVV10's, and its conduction-band bottom 0.05 eV above r²SCAN+rVV10's, whose gap is 1.03 eV with the supercell's settings. Unless it is said below, a deep level stays put while those edges move, so its depth changes by that edge's shift.", "The level (+1/−1) takes more than one electron at once (negative U), and there the charge 0 lies 0.11 eV higher by a hydrogen-like estimate.", "At a charge of +1, it has 1 Se at 1.49 Å. At a charge of −1, it has 2 Y at 2.10 Å, 2 Mg at 2.30 to 2.43 Å and 1 Se at 2.53 Å.", "The remaining notes are on the crystal's structure and ground state.", "At its size, the gap in r²SCAN+rVV10 is typically 20 to 40% too narrow, by our tests, and can be under half the real one."]}, "run_times": {"this_property": ["Our DFT code, r²SCAN single point, 2 runs (14 atoms): 8 s (3×3×3 k-mesh) and 18 s (5×5×5 k-mesh) on 4 vCPUs (AMD EPYC).", "Our DFT code, r²SCAN single point with band energies (14 atoms, 3×3×3 k-mesh, bands at 47 k-points): 10 s on 16 vCPUs (AMD EPYC).", "Our DFT code, r²SCAN single point with band energies, 2 runs (14 atoms): 11 s (3×3×3 k-mesh, bands at 5 k-points) and 13 s (4×4×4 k-mesh, bands at 4 k-points) on 4 vCPUs.", "Our DFT code, HSE06 single point (14 atoms, 48 k-points): 2.2 min on 16 vCPUs (Intel Xeon).", "Our DFT code, r²SCAN DFPT Γ-point phonons, permittivity and Born charges with their ground state (14 atoms, 72 k-points, further k-points of its own for the field's response): 60 s on 16 vCPUs (AMD EPYC).", "pydefect, finite-size charge corrections, 12 runs: 2 to 4 s each on 4 vCPUs (Intel Xeon), summing to 28 s.", "Its runs, timed or not, include those on the perfect crystal, and any on an element, but not those behind its hull of competing phases."]}}